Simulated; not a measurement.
{"formula": "CsLi2(OH)3", "space_group": "P2_1/m", "property": "relaxed structure and formation energy", "method": {"name": "r²SCAN", "program": "dft", "known_error": "On oxides and halides in our tests, it missed measured formation enthalpies by 0.07 eV per atom and volumes by 1% on average. Its competing phases and elements may have used one too. Put on one zero, their energies agreed within 0.13 meV per atom in nine of ten, but about one magnetic run in fifty ended in another state."}, "notes": ["The hull is built from a list of measured and predicted phases of these elements, in the same method. Most of those were relaxed by a learned potential and then loosely by DFT, which in a few left the potential's cell as it was.", "The formation energy leaves out zero-point energy, which matters with so much hydrogen.", "A label such as O1 counts that element's sites, in the structure's order.", "The formation energy is relative to bcc Cs, bcc Li, O₂ molecules and H₂ molecules.", "The gap in r²SCAN is typically 20 to 30% too narrow, by our tests."], "caution": "Some of these results are doubtful; see the notes after them.", "values": {"formation_energy_eV_per_atom": -1.585, "energy_above_hull_meV_per_atom": 0, "cohesive_energy_eV_per_atom": 3.74, "band_gap_eV": 5.12, "gap_is_direct": true, "least_direct_gap_eV": 5.12, "density_g_per_cm3": 3.22, "volume_Å3_per_atom": 11.34, "magnetic_order": "none", "dimensions_of_bonding": 3, "is_polar": false, "nearest_neighbours_Å": {"O–H": 0.96, "Li–O": 1.93, "Cs–O": 3.03}, "neighbours": {"Cs": "11 O at 3.03 to 3.60 Å [1 more O at 4.00 Å]", "Li": "4 O (2 at 1.93, 1 at 2.01 and 1 at 2.06 Å) [LiO₄, with angles of 95 to 129°]", "O1 and O3": "1 H at 0.96 to 0.97 Å, 2 Li at 1.93 Å (Li–O–Li 85 to 88°) and 4 Cs at 3.03 to 3.34 Å", "O2": "1 H at 0.96 Å, 4 Li (2 at 2.01 and 2 at 2.06 Å) and 3 Cs (2 at 3.50 and 1 at 3.60 Å)", "H1 and H2": "1 O at 0.96 Å, facing 1 O at 2.58 to 2.68 Å (O–H···O 160 to 176°)", "H3": "1 O at 0.97 Å, facing 1 O at 2.15 Å (O–H···O 171°)"}, "shortest_distances_of_other_pairs_Å": {"Li–Li": 2.57, "Cs–Li": 3.37}, "lowest_mixture_of_other_formulas": [{"formula": "LiOH", "space_group": "P4_2/mbc", "share_of_atoms": 0.667, "formation_energy_eV_per_atom": -1.644, "structure_is_from": "our own calculations"}, {"formula": "CsOH", "space_group": "Cmc2_1", "share_of_atoms": 0.333, "formation_energy_eV_per_atom": -1.405, "structure_is_from": "the Materials Project"}], "energy_above_that_mixture_meV_per_atom": -21}, "structure": {"cell": {"a": 6.353, "b": 5.291, "c": 6.32, "beta": 106.17}, "sites": [["Cs", "2e", 0.2253, 0.25, 0.3436], ["Li", "4f", 0.3155, 0.5036, 0.8497], ["O", "2e", 0.0906, 0.25, 0.8163], ["O", "2e", 0.5705, 0.25, 0.9022], ["O", "2e", 0.712, 0.25, 0.3818], ["H", "2e", -0.0314, 0.25, 0.878], ["H", "2e", 0.6157, 0.25, 0.7692], ["H", "2e", 0.8409, 0.25, 0.5067]], "relaxed_in": "r²SCAN", "before_relaxation": {"source": "a measured one from the Crystallography Open Database", "space_group": "P2_1/m", "cell": {"a": 6.401, "b": 5.271, "c": 6.519, "beta": 107.02}, "sites": [["Cs", "2e", 0.2313, 0.25, 0.3493], ["Li", "4f", 0.316, 0.503, 0.847], ["O", "2e", 0.0923, 0.25, 0.8218], ["O", "2e", 0.5692, 0.25, 0.9057], ["O", "2e", 0.714, 0.25, 0.3759], ["H", "2e", 0.01, 0.25, 0.86], ["H", "2e", 0.63, 0.25, 0.79], ["H", "2e", 0.82, 0.25, 0.46]]}}, "measured": ["Measured at an unlisted temperature: a = 6.401 Å, b = 5.271 Å, c = 6.519 Å and β = 107.02° (Jacobs et al., Zeitschrift für anorganische und allgemeine Chemie 555, 43, 1987; COD 1538561). The relaxed volume is 3.0% smaller. In the measured cell, the relaxed fractional coordinates put every atom but H within 0.05 Å of its measured place, and every H within 0.32 Å. A measured place of H is often rough, above all where it was found with X-rays, which hardly see H and put it too near the atom that it is bonded to."], "notes_on_the_results": {"notes": ["DFT reaches this structure both by itself and after a learned potential has taken the relaxation's first steps. No distortion of lower symmetry was looked for, except any that an order of spins or orbitals brings, so the crystal may be unstable against one.", "Through its 4 O, Li shares edges with 3 Li, and corners with 2 Li (Li–O–Li 130°). That count leaves out Cs.", "Learned potentials relaxed some other structures of this formula and put them higher, and DFT didn't calculate them, so one may still be lower.", "The relaxed crystal is itself among the listed phases, one from the Materials Project, and the Materials Project or the COD lists a sample in its space group.", "No moments survive from a start with parallel spins.", "The band gap is direct, at Γ."]}, "run_times": {"relaxation_and_ground_state": ["r²SCAN single point, 2 runs (18 atoms, spin-polarised): 13 s (48 k-points) and 14 s (54 k-points) on 4 vCPUs (Intel Xeon).", "r²SCAN single point (18 atoms, 200 k-points): 7 s on 16 vCPUs (AMD EPYC).", "r²SCAN relaxation, 2 runs (18 atoms, 7 steps): 7 s (54 k-points) and 8 s (36 k-points) on 16 vCPUs (AMD EPYC).", "r²SCAN single point with band energies (18 atoms, 54 k-points, bands at 111 k-points): 5 s on 16 vCPUs (AMD EPYC).", "r²SCAN single point with band energies (18 atoms, 54 k-points, bands at 5 k-points): 8 s on 4 vCPUs (AMD EPYC).", "Together these used 9.5 vCPU-minutes."]}}